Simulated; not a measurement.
{"formula": "LiSrBO3", "space_group": "P2_1/c", "property": "the band gap in the modified Becke–Johnson potential, a semilocal stand-in for a hybrid", "method": {"name": "the mBJ potential, starting from the crystal as relaxed in r²SCAN", "program": "VASP 6.6.1", "run_in": "mBJ", "in_general": "Tran and Blaha's potential (2009) is made for gaps. It is self-consistent on the ground state's structure and magnetic order, without spin–orbit coupling. In our tests against measured gaps, it erred by 0.2 eV without bias for 29 common s–p semiconductors, where r²SCAN was 0.55 too low. mBJ averaged 0.7 too low for wide-gap insulators, 0.4 for empty d shells and 1.3 for copper(I). Open d shells can be far off. VASP gives the potential and its levels, and our own scripts find the band edges.", "caveats": ["The authors of mBJ fitted its two parameters to the measured band gaps of 23 solids, and this crystal may have been among them."]}, "values": {"band_gap_in_mBJ_in_eV": 7.0, "excess_of_the_least_direct_gap_over_the_band_gap_in_mBJ_in_eV": 0.19}, "structure": {"cell": {"a": 6.478, "b": 6.699, "c": 7.682, "beta": 122.64}, "sites": [["Li", "4e", 0.0915, 0.0918, 0.1937], ["Sr", "4e", 0.3347, 0.6238, 0.135], ["B", "4e", 0.2359, 0.135, 0.9256], ["O", "4e", 0.0582, 0.1123, 0.7168], ["O", "4e", 0.2574, 0.5098, 0.5621], ["O", "4e", 0.3851, 0.1997, 0.4924]], "relaxed_in": "r²SCAN", "starting_structure": "a measured one from the Crystallography Open Database"}, "notes_on_the_results": {"notes": ["Band gap in mBJ, by VASP, on the structure that r²SCAN gave: 7.00 eV, indirect, from the zone-boundary point k = (0.5, 0, 0) to Γ. The least direct gap is 7.19 eV, at a point near k = (0.02, 0, 0.06). Here k is in the reciprocal axes of the conventional cell.", "The potential's strength c, which follows from the cell's mean of |∇ρ|/ρ, is 1.43. Becke and Johnson's own potential has c = 1.", "Band gap in r²SCAN itself, by our DFT code in the ground state: 5.16 eV, indirect, from the zone-boundary point k = (0.5, 0, 0) to Γ."]}, "run_times": {"this_calculation": ["VASP, mBJ ground state and band-edge search (24 atoms, 36 k-points): 8.8 min on 16 vCPUs (AMD EPYC)."]}}